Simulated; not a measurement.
{"formula": "Ca4BiNTe", "space_group": "Cmcm", "property": "dielectric response", "method": {"name": "r²SCAN perturbation theory for the field, and r²SCAN+rVV10 finite displacements for the vibrations, at 0 K", "program": "dft", "known_error": "In our tests against measurements, in r²SCAN, electronic permittivities of main-group and closed-shell compounds were typically 4% too high (65 crystals), and static ones under 20 were 4% off (85, mostly measured at room temperature)."}, "notes": ["In our tests on crystals that have gaps under 1.5 eV and no Pb or Bi, the electronic permittivity was up to 40% off.", "The indices and the reflectance, at normal incidence, hold well below the gap and above the vibrations, and the polarisability is by Clausius and Mossotti's relation. A single permittivity is a mean over directions, and the single index and the reflectance follow from the mean electronic permittivity. The principal indices are listed lowest first, and the birefringence is their spread.", "Tensors have x along a and y in the plane of a and b, and a Born tensor is that of the atom at its site's listed position, with a row for each direction of the field. An element's sites are numbered in the structure's order.", "The listed frequencies are harmonic, at Γ and transverse, with each degenerate set given once. Stability away from Γ wasn't calculated.", "The remaining notes are on the crystal's structure and ground state.", "Without spin–orbit coupling, the gap in r²SCAN+rVV10 of a compound of Pb, Bi or Po can be far wider than the real one, as it is in PbTe and Bi₂Te₃.", "With spin–orbit coupling a gap in r²SCAN+rVV10 is usually too narrow, so it needn't be nearer the real one than the gap without."], "caution": "Some of these results are doubtful; see the notes after them.", "values": {"static_permittivity": 17.3, "electronic_permittivity": 7.69, "ionic_permittivity": 9.56, "refractive_index": 2.77, "principal_refractive_indices": [2.709, 2.801, 2.81], "birefringence": 0.101, "reflectance_below_the_gap": 0.221, "electronic_polarisability_Å3_per_formula_unit": 30.2, "static_permittivity_tensor": [[18.1, 0, 0], [0, 15.3, 0], [0, 0, 18.3]], "electronic_permittivity_tensor": [[7.85, 0, 0], [0, 7.34, 0], [0, 0, 7.9]], "born_charges_e": [{"site": "Ca1", "mean": 2.41, "tensor": [[2.08, 0, 0], [0, 2.57, 0], [0, 0, 2.59]]}, {"site": "Ca2", "mean": 2.43, "tensor": [[2.67, 0, 0], [0, 2.43, 0], [0, 0, 2.18]]}, {"site": "Ca3", "mean": 2.22, "tensor": [[2.42, 0.14, 0.08], [0.17, 1.85, 0.11], [0.07, 0.18, 2.41]]}, {"site": "Bi", "mean": -2.73, "tensor": [[-2.81, 0, 0], [0, -2.55, 0], [0, 0, -2.84]]}, {"site": "N", "mean": -4.02, "tensor": [[-4.13, 0, 0], [0, -3.78, 0], [0, 0, -4.14]]}, {"site": "Te", "mean": -2.54, "tensor": [[-2.64, 0, 0], [0, -2.37, 0], [0, 0, -2.61]]}], "infrared_active_frequencies_cm-1": [79, 84, 89, 97, 104, 114, 115, 139, 148, 148, 168, 201, 202, 222, 250, 252, 252, 339, 355, 372, 373], "permittivity_that_each_adds": [0.0, 0.0, 0.01, 0.06, 0.03, 2.34, 2.31, 1.43, 0.0, 0.0, 0.14, 0.01, 0.01, 0.34, 0.0, 0.14, 0.14, 0.0, 0.73, 0.93, 0.93], "other_optical_frequencies_cm-1": [66, 66, 81, 82, 85, 103, 104, 133, 139, 147, 148, 165, 180, 197, 205, 323, 453, 456], "highest_polar_longitudinal_frequency_cm-1": 440}, "structure": {"cell": {"a": 6.768, "b": 15.988, "c": 6.774}, "sites": [["Ca", "4c", 0, 0.0943, 0.25], ["Ca", "4c", 0, 0.4029, 0.25], ["Ca", "8d", 0.25, 0.25, 0], ["Bi", "4c", 0, 0.8936, 0.25], ["N", "4c", 0, 0.2515, 0.25], ["Te", "4c", 0, 0.6067, 0.25]], "relaxed_in": "r²SCAN+rVV10", "starting_structure": "a calculated one from the Alexandria database"}, "ground_state": {"method": "r²SCAN+rVV10", "program": "dft", "energy_above_hull_meV_per_atom": 28, "magnetic_order": "none"}, "notes_on_the_results": {"notes": ["The least direct gap is only 1.31 eV in r²SCAN+rVV10, whose gaps are usually too narrow, and spin–orbit coupling is left out, so the electronic permittivity and the figures that follow from it may be far off.", "Of the 9.56 that the ions add to the mean permittivity, 2.34 comes from the vibration at 114 cm⁻¹ (kinetic energy 64% Ca, 21% Te and 13% Bi), 2.31 from that at 115 cm⁻¹ (64% Ca, 22% Te and 12% Bi) and 1.43 from that at 139 cm⁻¹ (62% Ca, 23% Te and 13% Bi). The polar vibrations' mean frequency, weighted by what each adds and taken over inverse squares, is 143 cm⁻¹.", "The lowest optical vibration's kinetic energy is 90% Bi, and the highest one's 100% N.", "The structure's symmetry forbids piezoelectricity."]}, "run_times": {"this_property": ["r²SCAN+rVV10 finite-difference Γ-point phonons with their ground state (14 atoms, 72 k-points): 7.9 min on 16 vCPUs (Intel Xeon).", "r²SCAN DFPT permittivity and Born charges with their ground state (14 atoms, 72 k-points, further k-points of its own for the field's response): 78 s on 16 vCPUs (AMD EPYC).", "Together these used 2.4 vCPU-hours."]}}